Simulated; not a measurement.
{"material": "amorphous Si₃N₄", "defect": "W in place of Si", "method": "These results are calculated by density functional theory, in the hybrid HSE06 unless a key names another functional. The film is modelled by 6 periodic cells, with no surface, which were chosen from 32 for a low energy, a wide gap and few dangling bonds. First learned NEP potentials quenched them from the melt at about 20 K/ps and a chosen density, with springs against gas molecules, and the learned PET-MAD-S 1.6 annealed those. r²SCAN then aged each by keeping whichever of over 100 local disturbances lowered it, and r²SCAN+rVV10 relaxed it to zero stress. Plain r²SCAN then relaxed its atoms once more. Each site is a random Si atom of a cell. The film only relaxes about the defect, and isn't melted or annealed with it, so an impurity that was there during growth may be bonded otherwise. Our plane-wave PAW DFT code relaxed each charge at fixed volume and spin, first in r²SCAN (500 eV) from distorted starts and from the neighbouring charges' structures, and then in HSE06 (450 eV) from the best of those, at Γ. Spin–orbit coupling and zero-point motion are left out. Charged cells have Kumagai and Oba's correction, and vertical levels that of Gake et al., both in our own code, with the film's dielectric constants from perturbation theory in r²SCAN, at Γ in one to three of its cells.", "known_error": "In our tests, mostly on vacancies, H and main-group guests in oxides and nitrides, a site's thermodynamic level in HSE06 moved by 0.05 eV in VASP at the same structures (root mean square), by 0.2 in a cell four times as large, and by 0.2 with 60% more starts, which moved a mean of six sites by 0.1. Most hardly moved, and a few by 1 eV or more. Those starts moved HSE06's vertical levels by 0.4 eV, and formation energies in both HSE06 and r²SCAN by 0.2, apart from two sites in Si₃N₄. Where we compared them, HSE06's gaps of such cells lay from about 1.5 eV under measured ones (SiO₂ and AlN) to about 1 over (Nb₂O₅), so whether a level near an edge is in a real film's gap isn't settled.", "check_against_measurements": "We found no measured level of an identified defect in an amorphous nitride. In HSE06, eleven vertical levels in amorphous oxides were 0.9 eV from measured absorption, photoemission and detrapping energies (root mean square), which misses our bar of 0.6, though an absorption also has the attraction that these leave out. The error in a change was 1.2 eV, against 2.1 for predicting none. HSE06's thermodynamic levels in two silicate glasses failed against redox potentials in melts: under 80% of pairs were in order, and changes were worse than predicting none. A melt compensates each charge and these cells don't, and the errors follow the defect's charge, by about 1 eV for each unit.", "definitions": "A level is the Fermi level at which two relaxed charges are equal in energy, whatever barrier lies between them. A vertical level keeps the atoms of its first charge, and has no attraction between electron and hole. Each method's edges are its own highest filled and lowest empty levels of the same cell with nothing added. They can be tail states, and they and the film's own traps can lie on the miscoordinated atoms that a fast quench leaves. U is the level at which a charge gains an electron less that at which it loses one. It is given only at sites where every carrier is on or beside the defect, and the spin on the W changes in both steps with no bond between anions made or broken, so its mean needn't be the difference of the mean levels. A carrier counts as spread if under about half of it lies in a sphere of 15 atoms' volume. So small a cell can't hold a shallow, hydrogen-like state. A state with no unpaired electron is spin-restricted. Each method has its own state of each charge, which is the lowest that it found, except that one with a spread carrier has to be 0.7 eV lower to count, and one with a carrier trapped elsewhere 0.5 eV. Charges that weren't tried can be lower, as the film itself can trap further carriers. A bond is any contact within 0.45 Å of the covalent radii's sum that no third atom bridges at over 80°. Formation energies have the Fermi level at the method's own valence edge, and exchange atoms with bcc W and Si. They leave out what the glass itself gained, where undoing the defect shows a gain. If the W held all the change, its formal valence would be the charge plus 4. An atom's spin or share is that in its Voronoi cell.", "charges_tried": ["+2", "+1", "0", "−1"], "site": "6 of 6", "place_angstrom": [5.54, 5.07, 2.37], "bonds_of_the_Si_that_was_there_in_r2scan": "N at 1.71, N at 1.73, N at 1.75, N at 1.76 Å", "the_host_cells_atoms_by_number_of_bonds_in_r2scan": {"N": {"2": 1, "3": 60, "4": 3}, "Si": {"4": 46, "5": 2}}, "structure_before_relaxing_made_from_the_r2scan_host": {"lattice_angstrom": [[10.866, -0.088, 0.295], [-0.088, 10.494, 0.04], [0.295, 0.04, 10.724]], "positions_angstrom": {"N1": [0.56, 8.47, 8.02], "N2": [6.77, 1.31, 4.65], "N3": [5.46, 4.02, 6.15], "N4": [11.08, 0.32, 6.67], "N5": [6.6, 5.44, 7.87], "N6": [0.58, 2.93, 6.94], "N7": [1.44, 10.17, 0.39], "N8": [7.88, 6.0, 10.3], "N9": [8.5, 2.17, 2.71], "N10": [9.16, 0.1, 4.57], "N11": [7.4, 5.54, 5.11], "N12": [8.8, 4.0, 6.97], "N13": [10.14, 1.67, 0.5], "N14": [2.56, 9.46, 6.2], "N15": [0.53, 8.18, 5.36], "N16": [10.78, 8.97, 2.85], "N17": [2.85, 3.93, 5.92], "N18": [7.27, 5.29, 2.46], "N19": [3.77, 9.6, 8.88], "N20": [6.74, 8.08, 8.52], "N21": [9.9, 2.83, 4.82], "N22": [2.49, 5.02, 10.79], "N23": [3.82, 8.86, 0.98], "N24": [2.73, 0.16, 2.77], "N25": [8.17, 10.1, 2.03], "N26": [4.64, 6.51, 2.17], "N27": [5.17, 9.72, 3.69], "N28": [9.37, 2.07, 8.68], "N29": [5.74, 4.02, 1.01], "N30": [5.74, 1.39, 2.04], "N31": [5.2, 10.49, 7.02], "N32": [3.22, 2.82, 1.86], "N33": [2.08, 2.42, 10.16], "N34": [2.97, 1.57, 7.5], "N35": [4.16, 4.04, 8.75], "N36": [0.48, 3.46, 2.01], "N37": [10.99, 0.88, 2.86], "N38": [0.36, 0.39, 8.91], "N39": [8.87, 3.8, 0.54], "N40": [10.94, 6.4, 10.22], "N41": [3.0, 8.14, 3.52], "N42": [2.31, 6.0, 8.01], "N43": [2.71, 6.46, 5.18], "N44": [4.73, 4.79, 3.91], "N45": [5.19, 7.09, 4.96], "N46": [8.89, 6.88, 6.83], "N47": [2.33, 7.55, 10.11], "N48": [9.02, 7.32, 1.6], "N49": [9.65, 6.61, 4.09], "N50": [7.03, 9.1, 5.88], "N51": [7.68, 1.71, 10.8], "N52": [6.64, 2.66, 8.36], "N53": [9.05, 9.47, 7.54], "N54": [0.88, 6.53, 1.98], "N55": [0.31, 5.39, 5.89], "N56": [9.08, 8.6, 9.98], "N57": [6.46, 8.27, 0.68], "N58": [6.57, 10.36, 9.38], "N59": [4.82, 1.87, 10.21], "N60": [4.96, 6.52, 9.99], "N61": [7.26, 7.85, 3.43], "N62": [4.25, 1.96, 4.33], "N63": [1.7, 2.18, 4.42], "N64": [8.2, 1.24, 6.52], "Si65": [0.89, 9.34, 6.56], "Si66": [2.95, 9.13, 10.43], "Si67": [10.32, 6.74, 5.67], "Si68": [1.88, 3.47, 0.88], "Si69": [6.73, 0.32, 6.06], "Si70": [2.07, 5.41, 6.33], "Si71": [3.76, 9.37, 2.68], "Si72": [5.75, 5.49, 5.22], "Si73": [10.85, 1.45, 8.01], "Si74": [4.27, 3.53, 5.05], "Si75": [6.41, 1.53, 9.67], "Si76": [9.79, 2.87, 1.7], "Si77": [5.62, 3.99, 7.84], "Si78": [1.17, 6.35, 0.41], "Si79": [3.48, 2.45, 9.13], "Si80": [1.11, 10.22, 2.11], "Si81": [9.62, 10.22, 3.07], "Si82": [3.46, 5.54, 9.41], "Si83": [9.39, 6.96, 10.65], "Si84": [1.24, 7.14, 8.8], "Si85": [5.44, 9.52, 8.44], "Si86": [6.53, 6.42, 9.26], "Si87": [8.01, 6.3, 3.68], "Si88": [8.48, 1.75, 4.43], "Si89": [2.92, 1.78, 3.28], "Si90": [7.44, 4.7, 0.83], "Si91": [7.69, 8.43, 1.91], "Si92": [6.12, 8.46, 4.52], "Si93": [4.84, 7.47, 0.77], "Si94": [11.19, 2.34, 3.77], "Si95": [7.95, 5.44, 6.74], "Si96": [9.18, 2.37, 10.31], "Si97": [10.43, 7.3, 2.68], "Si98": [4.79, 2.54, 1.08], "Si99": [10.35, 3.78, 6.24], "Si100": [3.87, 6.66, 3.83], "Si101": [8.17, 2.56, 7.61], "Si102": [7.41, 8.99, 9.97], "Si103": [7.93, 8.29, 7.11], "Si104": [7.45, 1.14, 1.7], "Si105": [10.16, 9.35, 8.9], "Si106": [2.25, 8.09, 5.03], "Si107": [3.48, 10.44, 7.3], "Si108": [5.49, 0.96, 3.66], "Si109": [2.04, 2.47, 6.17], "Si110": [0.99, 1.05, 10.33], "Si111": [9.46, 0.06, 6.2], "W112": [5.54, 5.07, 2.37]}}, "gap_in_hse06_ev": 3.91, "gap_in_r2scan_ev": 3.02, "levels": [{"charges": "+2/+1", "above_valence_edge_in_hse06_ev": 0.61, "below_conduction_edge_in_hse06_ev": 3.31, "above_valence_edge_in_r2scan_ev": 0.1}, {"charges": "+1/0", "above_valence_edge_in_hse06_ev": 1.28, "below_conduction_edge_in_hse06_ev": 2.64, "above_valence_edge_in_r2scan_ev": 0.63}, {"charges": "0/−1", "above_valence_edge_in_hse06_ev": 2.47, "below_conduction_edge_in_hse06_ev": 1.44, "above_valence_edge_in_r2scan_ev": 1.87}], "vertical_levels": [{"from_charge": "+2", "to_charge": "+1", "above_valence_edge_in_hse06_ev": 1.42, "below_conduction_edge_in_hse06_ev": 2.49}, {"from_charge": "+1", "to_charge": "+2", "above_valence_edge_in_hse06_ev": -0.33, "below_conduction_edge_in_hse06_ev": 4.24, "notes_on_hse06": ["Here it lies within the valence band."]}, {"from_charge": "+1", "to_charge": "0", "above_valence_edge_in_hse06_ev": 2.35, "below_conduction_edge_in_hse06_ev": 1.56}, {"from_charge": "0", "to_charge": "+1", "above_valence_edge_in_hse06_ev": -0.07, "below_conduction_edge_in_hse06_ev": 3.98, "notes_on_hse06": ["Here it lies within the valence band."]}, {"from_charge": "0", "to_charge": "−1", "above_valence_edge_in_hse06_ev": 3.17, "below_conduction_edge_in_hse06_ev": 0.74}, {"from_charge": "−1", "to_charge": "0", "above_valence_edge_in_hse06_ev": 1.74, "below_conduction_edge_in_hse06_ev": 2.17}], "u_by_charge_in_hse06_ev": {"+1": 0.67, "0": 1.19}, "states_in_hse06": [{"charge": "+2", "unpaired_electrons": 0, "lowest_of_the_charges_tried_at_fermi_levels": "below 0.61 eV", "formation_energy_in_r2scan_ev": 3.44, "correction_included_in_hse06_ev": 1.21, "bonds_of_the_added_W": "N at 1.75, N at 1.86, N at 1.88, N at 1.97 Å", "other_minima": [{"uncorrected_energy_over_this_in_hse06_ev": 0.66, "unpaired_electrons": 2, "carriers": "some trapped elsewhere in the film"}], "unpaired_electrons_tried_in_either_method": [0, 2], "starts": {"HSE06": 2, "r²SCAN": 14}, "largest_force_ev_per_angstrom": 0.021, "relaxed_positions_of_atoms_that_moved_over_0.15_angstrom": {"N26": [4.82, 6.52, 1.96], "N29": [5.75, 3.92, 0.78], "N41": [3.06, 8.01, 3.59], "N43": [2.65, 6.54, 5.45], "N44": [4.5, 4.9, 4.06], "Si70": [1.97, 5.4, 6.47], "Si93": [4.88, 7.57, 0.61], "Si98": [4.76, 2.38, 1.0], "Si100": [3.81, 6.62, 4.24], "W112": [5.42, 4.92, 2.32]}}, {"charge": "+1", "unpaired_electrons": 1, "carriers": "on or beside the defect", "lowest_of_the_charges_tried_at_fermi_levels": "above 0.61 eV and below 1.28 eV", "formation_energy_in_r2scan_ev": 3.53, "correction_included_in_hse06_ev": 0.41, "bonds_of_the_added_W": "N at 1.85, N at 1.87, N at 1.90, N at 1.99 Å", "atoms_with_most_spin": [{"atom": "W112", "spin": 0.69}], "unpaired_electrons_tried_in_either_method": [1], "starts": {"HSE06": 1, "r²SCAN": 14}, "largest_force_ev_per_angstrom": 0.027, "relaxed_positions_of_atoms_that_moved_over_0.15_angstrom": {"N29": [5.81, 3.9, 0.74], "N44": [4.53, 4.89, 4.02], "Si90": [7.55, 4.69, 0.69], "W112": [5.55, 4.88, 2.31]}}, {"charge": "0", "unpaired_electrons": 0, "carriers": "on or beside the defect", "lowest_of_the_charges_tried_at_fermi_levels": "above 1.28 eV and below 2.47 eV", "formation_energy_in_r2scan_ev": 4.17, "bonds_of_the_added_W": "N at 1.75, N at 1.99, N at 1.99, N at 2.02, Si at 2.50 Å", "other_minima": [{"uncorrected_energy_over_this_in_hse06_ev": 0.18, "unpaired_electrons": 2}], "unpaired_electrons_tried_in_either_method": [0, 2], "starts": {"HSE06": 2, "r²SCAN": 12}, "largest_force_ev_per_angstrom": 0.015, "relaxed_positions_of_atoms_that_moved_over_0.15_angstrom": {"N3": [5.44, 4.05, 5.99], "N11": [7.58, 5.51, 5.09], "N17": [2.77, 3.95, 6.13], "N26": [4.88, 6.59, 2.05], "N29": [5.84, 3.89, 0.92], "N41": [3.02, 8.0, 3.64], "N42": [2.24, 5.95, 8.17], "N43": [2.65, 6.62, 5.6], "N44": [3.93, 4.87, 3.88], "Si70": [1.96, 5.42, 6.53], "Si72": [5.94, 5.36, 4.92], "Si74": [4.07, 3.62, 5.07], "Si100": [3.72, 6.56, 4.3], "W112": [5.37, 4.98, 2.51]}}, {"charge": "−1", "unpaired_electrons": 1, "carriers": "on or beside the defect", "lowest_of_the_charges_tried_at_fermi_levels": "above 2.47 eV", "formation_energy_in_r2scan_ev": 6.04, "correction_included_in_hse06_ev": 0.03, "bonds_of_the_added_W": "N at 1.79, N at 2.03, N at 2.04, N at 2.04, Si at 2.46 Å", "atoms_with_most_spin": [{"atom": "W112", "spin": 0.66}], "other_minima": [{"uncorrected_energy_over_this_in_hse06_ev": 0.11, "unpaired_electrons": 3, "carriers": "some away from the defect"}, {"uncorrected_energy_over_this_in_hse06_ev": 0.27, "unpaired_electrons": 1}], "unpaired_electrons_tried_in_either_method": [1, 3], "starts": {"HSE06": 3, "r²SCAN": 14}, "largest_force_ev_per_angstrom": 0.031, "relaxed_positions_of_atoms_that_moved_over_0.15_angstrom": {"N3": [5.44, 4.04, 5.99], "N11": [7.6, 5.51, 5.11], "N17": [2.78, 3.94, 6.13], "N18": [7.47, 5.19, 2.41], "N26": [4.78, 6.6, 2.07], "N29": [5.89, 3.9, 0.88], "N41": [3.01, 8.0, 3.63], "N42": [2.25, 5.97, 8.16], "N43": [2.67, 6.61, 5.56], "N44": [3.89, 4.84, 3.85], "N45": [5.25, 6.95, 4.98], "Si70": [1.99, 5.42, 6.51], "Si72": [5.96, 5.33, 4.91], "Si74": [4.07, 3.64, 5.04], "Si100": [3.73, 6.53, 4.22], "W112": [5.44, 5.0, 2.53]}}]}